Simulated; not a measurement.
{"formula": "Sr2FeRhO6", "space_group": "R-3", "property": "plasma frequency and Fermi velocity", "method": {"name": "r²SCAN+U (U = 2.5 eV on Fe)", "program": "The DFT code and BoltzTraP2 26.3.1", "known_error": "In our tests on 28 metals, its plasma frequencies missed the measured ones by 13% in the median and were mostly too high, most of all in the magnets Fe and FeSn, at 1.7 and 2.6 times the measured."}, "notes": ["BoltzTraP2 interpolated the bands from 294 irreducible k-points. The sums over the Fermi surface are at 300 K, without spin–orbit coupling. The plasma frequency is Drude's, unscreened. All electrons are taken to have one mean free path λ, which isn't calculated. Correlations that make electrons heavier are left out.", "These figures depend on the U, and this method can leave a real Mott insulator metallic.", "These are the figures of the magnetic order that is given, and can change much with that order.", "The remaining notes are on the crystal's structure and ground state.", "r²SCAN+U can choose the wrong magnetic order, or give one to a crystal that really has none."], "caution": "The crystal's structure or ground state is in some doubt; see the notes after the results.", "values": {"plasma_frequency_eV": 2.24, "rms_fermi_velocity_1e5_m_per_s": 2.82, "resistivity_times_mean_free_path_1e-16_ohm_m2": 29.9, "lowest_plasma_frequency_eV": 2.23, "highest_plasma_frequency_eV": 2.25, "resistivity_times_mean_free_path_along_best_axis_1e-16_ohm_m2": 29.5, "resistivity_times_mean_free_path_along_worst_axis_1e-16_ohm_m2": 30.2, "spin_polarisation_of_current_percent": -100}, "structure": {"cell": {"a": 5.559, "c": 13.509}, "sites": [["Sr", "6c", 0, 0, 0.25], ["Fe", "3a", 0, 0, 0], ["Rh", "3b", 0, 0, 0.5], ["O", "18f", 0.0034, 0.4672, 0.2494]], "relaxed_in": "r²SCAN+U (U = 2.5 eV on Fe)", "starting_structure": "a calculated one, made by putting other elements into a structure from the Materials Project or the Crystallography Open Database and relaxing it with the learned potential PET-OMat"}, "ground_state": {"method": "r²SCAN+U", "program": "dft", "energy_above_hull_meV_per_atom": 0, "magnetic_order": "ferromagnetic"}, "notes_on_the_results": {"notes": ["The plasma frequency is 2.23 eV in the ab plane and 2.25 along c, with a root mean square of 2.24.", "The resistivity times λ is 30.2 × 10⁻¹⁶ Ω m² in the ab plane and 29.5 along c, with a harmonic mean of 29.9.", "The mean plasma frequency is 0.00 eV for the majority spin and 2.24 eV for the minority spin, which add in squares. In these sums the two spins have 0.00 and 0.29 states per eV and atom. With one relaxation time, the current's spin polarisation is 100%, in favour of the minority spin.", "The remaining notes are on the crystal's structure and ground state.", "The Rh ions lie on a symmetry axis and, by a rough count from the net moment, may have their d level partly filled. Uniform strains that split it led to no clearly lower state, but no run started from a Jahn–Teller distortion that alternates from ion to ion. So r²SCAN+U could have missed a gap that needs such a distortion, or an order of the orbitals or charges.", "The crystal comes out as a metal with its U, which suits insulators: a U favours moments, and an order of charges or orbitals that would open a gap can be missed.", "The ground state leaves out spin–orbit coupling, which is strong on Rh, and can change or remove the moments, and with them the order and any gap."]}, "run_times": {"this_property": ["r²SCAN+U single point with band energies, 3 runs (10 atoms, 1,024 k-points, spin-polarised): from 22 s (bands at 294 k-points) to 48 s (bands at 320 k-points) on 16 vCPUs (AMD EPYC), summing to 93 s.", "BoltzTraP2, band interpolation and Boltzmann transport, 2 runs (10 atoms, 4 bands): 4 s (294 irreducible k-points) and 5 s (115 irreducible k-points) on 4 vCPUs (AMD EPYC).", "Together these used 25 vCPU-minutes."]}}